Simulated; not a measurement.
{"formula": "Zn3MnO4", "space_group": "I-42m", "property": "orbital make-up of the electronic states", "method": {"name": "r²SCAN+U (U = 1.7 eV on Mn), with Löwdin's projections of the states", "program": "our DFT code", "known_error": "In our tests on eleven compounds of Cr to Ni, VASP's U, which acts on other orbitals than our DFT code's, gave the d states 1 to 9 points more of the valence edge, in one made the lowest empty state another band's, and moved the d states' centre up by up to 0.4 eV and the anion's p down by up to 0.6 in the five where those were compared, while another choice of orbitals often changes a share by 10 to 60% of itself."}, "notes": ["Our DFT code projects the states on free atoms' orbitals, made orthogonal by Löwdin's method, and our own script averages over energy, so counts and shares are approximate.", "A shell's centre is the mean energy of the middle 80% of its filled states, over all its element's atoms, and its marks are the means around their 10% and 90% points. Its count includes its share of the bonds, so a formally empty shell has one too.", "What a shell has below the lowest energy that is counted, as in the 2s bands of N, O and F, is left out, so its count can be short.", "In our tests against measurement (in arXiv:1505.05245 and arXiv:2007.11150), r²SCAN put the d states of Zn and Cd 1.6 to 3.2 eV too high.", "Energies are from the valence-band top, and states are counted down to −12 eV, or −17 for Zn 3d. A shell may have gaps between its marks, so its centre is a mean and needn't be a level. Weight in a distant band can pull a mark far out, and the centre too.", "The U lowers the filled states of the shell that it acts on and raises the empty ones, so these figures depend on its size.", "The shares of the highest filled and the lowest empty state are means over any states that are degenerate with them. Those within 0.3 eV can differ, since a flatter band nearby can outweigh that state.", "The remaining notes are on the crystal's structure and ground state.", "In our tests on oxides of divalent Mn or Ni, the gap in r²SCAN with a U was mostly too narrow, by up to 1.8 eV.", "r²SCAN+U can choose the wrong magnetic order, or give one to a crystal that really has none."], "caution": "Some of these results are doubtful; see the notes after them.", "structure": {"cell": {"a": 4.607, "c": 9.19}, "sites": [["Zn", "2a", 0, 0, 0], ["Zn", "4d", 0, 0.5, 0.25], ["Mn", "2b", 0, 0, 0.5], ["O", "8i", 0.2423, 0.2423, 0.1284]], "relaxed_in": "r²SCAN+U (U = 1.7 eV on Mn)", "starting_structure": "a calculated one from the Alexandria database"}, "values": {"filled_shells": {"Zn 3d": {"electrons_per_atom": 9.9, "centre_eV": -5.22, "lower_mark_eV": -6.3, "upper_mark_eV": -2.9}, "Mn 3d": {"electrons_per_atom": 5.2, "centre_eV": -2.24, "lower_mark_eV": -4.8, "upper_mark_eV": -0.3}, "O 2p": {"electrons_per_atom": 5.4, "centre_eV": -3.63, "lower_mark_eV": -6.3, "upper_mark_eV": -1.1}}, "shares_within_0.3_eV_of_the_valence_band_top_percent": {"O 2p": 52, "Mn 3d": 38, "Zn 3d": 7, "the rest": 3}, "shares_within_0.3_eV_of_the_conduction_band_bottom_percent": {"O 2p": 9, "Mn 3d": 1, "Zn 3d": 1, "the rest": 89}, "shares_of_the_highest_filled_state_percent": {"O 2p": 57, "Mn 3d": 33, "Zn 3d": 8, "the rest": 2}, "shares_of_the_lowest_empty_state_percent": {"O 2p": 1, "the rest": 99}}, "ground_state": {"method": "r²SCAN+U", "program": "our DFT code", "energy_above_hull_meV_per_atom": 22, "magnetic_order": "antiferromagnetic"}, "notes_on_the_results": {"notes": ["The rest of the states lies in shells that aren't named, such as most elements' outer s, or in no orbital, as between the atoms. At the conduction-band bottom it is so large that the named shells are a poor description. Most metals' empty p shells aren't projected on, so their neighbours' counts and shares take in part of that weight.", "The remaining notes are on the crystal's structure and ground state.", "Another structure of this formula, one from Alexandria in space group Pmn2_1, lies 10 meV per atom below the crystal."]}, "run_times": {"this_property": ["Our DFT code, r²SCAN+U single point with density of states (16 atoms, 180 k-points, 1,089-point k-mesh for the density of states, spin-polarised): 78 s on 16 vCPUs (AMD EPYC)."]}}